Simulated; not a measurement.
{"formula": "SnGe3Te4", "space_group": "Pmmm", "property": "shifts of the vibrations at Γ with pressure", "method": {"name": "harmonic modes at Γ, from force constants by displacements in r²SCAN+rVV10, in cells with 2% less and more volume, with the shape and atoms relaxed", "program": "The DFT code, with our own scripts for the modes and their slopes", "known_error": "In our only test on a metal, Sb, the slope was nearly twice the measured one, while in 14 insulators without moments, half of 62 measured slopes, all under 10 cm⁻¹ per GPa, were met within 0.4."}, "notes": ["A Grüneisen parameter is −d ln ν/d ln V, and a slope is that times the frequency over the bulk modulus, both at zero pressure and 0 K.", "A line whose frequency is imaginary or zero is given no shift.", "Under 50 cm⁻¹ neither a Grüneisen parameter nor a slope counts as a value, since a small error in the forces can change them much.", "In our tests, two codes' Grüneisen parameters differed by up to 0.15 for lines above 170 cm⁻¹, and mostly by up to 0.4 for those from 90 to 150, and none under 90 was compared. For a line near 90 cm⁻¹ that pressure softens fast, they were −5.9 and −4.4.", "A negative frequency is an imaginary one.", "The values leave out spin–orbit coupling."], "caution": "Some of these results are doubtful; see the notes after them.", "structure": {"cell": {"a": 4.267, "b": 6.049, "c": 8.554}, "sites": [["Sn", "1a", 0, 0, 0], ["Ge", "1c", 0, 0, 0.5], ["Ge", "2t", 0.5, 0.5, 0.2531], ["Te", "1e", 0, 0.5, 0], ["Te", "1g", 0, 0.5, 0.5], ["Te", "2s", 0.5, 0, 0.2622]], "relaxed_in": "r²SCAN+rVV10", "starting_structure": "a calculated one from the Alexandria database"}, "values": {"highest_mode_slope_cm-1_per_GPa": null, "highest_mode_gruneisen_parameter": null, "least_gruneisen_parameter_of_modes_from_50_cm-1": null, "modes": null, "bulk_modulus_GPa": 53, "percent_change_of_axes_for_1_percent_of_volume": {"a": 0.33, "b": 0.34, "c": 0.33}}, "measured": ["Measured on SnGe3Te4 (alloy, R3m): bulk modulus 34 GPa (resonant ultrasound spectroscopy at room temperature)."], "ground_state": {"method": "r²SCAN+rVV10", "program": "dft", "energy_above_hull_meV_per_atom": 53, "magnetic_order": "none"}, "notes_on_the_results": {"notes": ["The line at 18 cm⁻¹ would turn imaginary within the range of volume, so its slope holds only close to the relaxed crystal.", "If it's really a metal, free electrons largely hide the infrared lines.", "Unless it comes from the k-points, an imaginary frequency means that in r²SCAN+rVV10 the crystal would distort along that vibration. Moving the atoms along the vibration at 97i cm⁻¹ would lower the space group to Pmm2.", "No shift counts as a value, since the structure is unstable as calculated.", "Its harmonic spectrum, by frozen waves, leaves it unsettled whether any mode is imaginary. The lowest came out at 97i cm⁻¹ at Γ. This metal's bands cross so steeply that the k-mesh of its ground state shows a gap. In our test on such a metal, KMo₃Se₃, a strongly imaginary mode vanished with three times the k-points along its chains. So no frequency here counts as a value.", "The remaining notes are on the crystal's structure and ground state.", "Another structure of this formula, one from Alexandria in space group Pmn2_1, lies 13 meV per atom below the crystal.", "The ground state's bands, in r²SCAN+rVV10, touch or overlap only slightly, and that functional can close a real gap."]}, "run_times": {"this_property": ["r²SCAN+rVV10 relaxation in a fixed cell, 6 runs (8 atoms, 180 k-points): from 8 s (1 step) to 16 s (2 steps) on 16 vCPUs, summing to 63 s.", "r²SCAN+rVV10 finite-difference Γ-point phonons with their ground state, 3 runs (8 atoms, 384 k-points): 6.1 to 6.6 min each on 16 vCPUs (Intel Xeon), summing to 19 min.", "Together these used 5.3 vCPU-hours."]}}